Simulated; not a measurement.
{"film": "amorphous In–Ga–Zn oxide (In:Ga:Zn = 2:1:2)", "defect": "none", "method": "Plane-wave PAW DFT in VASP 6.6.1, with the potentials In_d, Ga_d_GW, Zn, O and H, at 450 eV, in a periodic amorphous cell of about 72 metal atoms, made self-consistent at the one k-point (¼, ¼, ¼). Each run begins with a rough one in PBEsol, which in a charged cell gives a BRMIX warning, as it starts from neutral atoms. Every run is a single point at a structure that r²SCAN relaxed in our DFT code, in a cell that a learned potential had quenched. r²SCAN and LAK are meta-GGAs, and HSE06 is a screened hybrid. A shift is a core electron's binding energy, as XPS sees it, less its element's mean in the perfect cell. An initial-state shift has no hole, and is that of the depth of r²SCAN's 1s level, for the metals too. A shift with the hole comes from the cost in total energy of taking an electron from one atom's O 1s, In 3d, Ga 2p or Zn 2p shell and out of the cell, while the valence electrons relax, without spin, and the atoms and the other core electrons are held. That cost less the 1s level's depth is set against its mean over eight O, or two atoms of that metal, drawn at random from the perfect cell, and the difference is added to the initial-state shift. So a cell's drawn atoms of one element have the same mean shift in every method, and the methods' agreement on the metals is partly by construction. The crystals were relaxed in r²SCAN in VASP, and then run likewise. In, Ga and Zn count as bonded to O within 2.65, 2.35 and 2.5 Å, and to H within 2.45, 2.2 and 2.25, and H to O within 1.3.", "film's_making": "The film is modelled by 7 cubic, periodic and stoichiometric cells of 161 atoms, with no surface and no hydrogen of their own. A learned potential cooled each from a melt, at 10 K/ps from 1,900 to 700 K, at no pressure. 1 more of this film's cells was dropped for beginning to crystallise. r²SCAN relaxed the cells to zero pressure, though a cube keeps a shear stress of about 1 GPa, and aged them: it put a vacancy (neutral, and +2) or a proton at each O, or a hydride beside each metal atom, relaxed, undid that and relaxed again, and kept any form that was over 0.04 eV lower with no O–O or metal–metal bond. A wider search can still find lower ones. A sputtered or ALD film isn't made so, and its structure may differ.", "known_errors": "An initial-state shift can have the wrong sign beside a defect: in our first 450 or so defects, r²SCAN's hole added 0.4 to 1.0 eV at a hydroxyl, and took 0.3 to 1.0 eV from a metal with trapped electrons, 0.2 ± 0.1 from a hydride's metal and 0.1 ± 0.2 from an O beside a vacancy. Beside a charged defect that was alone, with no free carriers, the shifts would be roughly 0.2 eV higher for each positive charge and lower for each negative one, which can be 100% of them, and that isn't added. The few drawn atoms leave the zero of the shifts with a hole unsure by about 0.04 eV, or 8% of a shift of 0.5 eV. In five defects' cells, a cutoff of 600 eV or four k-points moved r²SCAN's shifts by at most 0.01 eV, or 2% of their mean size. Between gases, such shifts were within about 5% of those of PySCF with all electrons, though each metal had only two or three gases. No larger cell was tried, and no second code has repeated a film.", "lab_check": "Against hydroxyls' measured O 1s shifts in eight crystalline hydroxides and oxyhydroxides, r²SCAN's were 14% (0.16 eV) off on average, mostly too small, which passes our bar of 25%. LAK's and HSE06's were 12% off. In amorphous InGaZnO₄, ZnGa₂O₄ and ZnAl₂O₄, seven separations of O 1s from a metal's line, less the same in that metal's own oxide, were 92% (0.23 eV) off in r²SCAN, which misses that bar, though the sources themselves scatter by 0.1 to 0.3 eV. The shifts of metal–metal bonds in GaSe and InSe had the right sign and were 33% too small, but are too few for a test. No shift at a vacancy or a hydride was checked.", "series": "XPS shifts: perfect cells of amorphous In–Ga–Zn oxide (In:Ga:Zn = 2:1:2)", "cell": {"name": "cell 2", "atoms": "In28 Ga14 Zn28 O91", "side_Å": 12.71, "film's_density_g/cm³": 6.03}, "atoms": [{"line": "In 3d of atom 13", "neighbours": "O at 2.07, 2.08, 2.14, 2.17 and 2.23 Å; nearest metal In at 3.26 Å", "initial-state_shift_in_r²SCAN_eV": -0.01, "shift_with_the_hole_eV": {"r²SCAN": -0.01, "LAK": -0.03, "HSE06": 0.01}}, {"line": "In 3d of atom 16", "neighbours": "O at 2.12, 2.13, 2.16, 2.22, 2.24 and 2.35 Å; nearest metal Ga at 3.14 Å", "initial-state_shift_in_r²SCAN_eV": 0.09, "shift_with_the_hole_eV": {"r²SCAN": 0.09, "LAK": 0.11, "HSE06": 0.07}}, {"line": "Ga 2p of atom 36", "neighbours": "O at 1.83, 1.86, 1.86 and 1.86 Å; nearest metal Zn at 3.02 Å", "initial-state_shift_in_r²SCAN_eV": -0.02, "shift_with_the_hole_eV": {"r²SCAN": -0.01, "LAK": -0.01, "HSE06": -0.02}}, {"line": "Ga 2p of atom 39", "neighbours": "O at 1.82, 1.91, 1.95, 1.95 and 2.25 Å; nearest metal Zn at 2.98 Å", "initial-state_shift_in_r²SCAN_eV": 0.1, "shift_with_the_hole_eV": {"r²SCAN": 0.09, "LAK": 0.09, "HSE06": 0.1}}, {"line": "Zn 2p of atom 50", "neighbours": "O at 1.92, 1.95, 1.99 and 2.04 Å; nearest metal Zn at 2.92 Å", "initial-state_shift_in_r²SCAN_eV": -0.09, "shift_with_the_hole_eV": {"r²SCAN": -0.18, "LAK": -0.24, "HSE06": -0.18}}, {"line": "Zn 2p of atom 62", "neighbours": "O at 2.05, 2.09, 2.10, 2.18 and 2.20 Å; nearest metal Zn at 3.00 Å", "initial-state_shift_in_r²SCAN_eV": 0.31, "shift_with_the_hole_eV": {"r²SCAN": 0.4, "LAK": 0.46, "HSE06": 0.4}}, {"line": "O 1s of atom 79", "neighbours_(and_how_many_O_each_metal_has)": "Ga at 1.82 Å (4 O), Zn at 1.88 Å (4 O), In at 2.13 Å (6 O)", "initial-state_shift_in_r²SCAN_eV": 0.09, "shift_with_the_hole_eV": {"r²SCAN": 0.32, "LAK": 0.34, "HSE06": 0.33}}, {"line": "O 1s of atom 81", "neighbours_(and_how_many_O_each_metal_has)": "Ga at 1.82 Å (5 O), Zn at 1.87 Å (4 O), Zn at 1.95 Å (5 O)", "initial-state_shift_in_r²SCAN_eV": -0.4, "shift_with_the_hole_eV": {"r²SCAN": -0.16, "LAK": -0.17, "HSE06": -0.19}}, {"line": "O 1s of atom 82", "neighbours_(and_how_many_O_each_metal_has)": "Zn at 1.95 Å (4 O), In at 2.08 Å (5 O), Ga at 2.15 Å (5 O), Zn at 2.18 Å (5 O)", "initial-state_shift_in_r²SCAN_eV": -0.6, "shift_with_the_hole_eV": {"r²SCAN": -0.7, "LAK": -0.72, "HSE06": -0.72}}, {"line": "O 1s of atom 136", "neighbours_(and_how_many_O_each_metal_has)": "In at 2.08 Å (5 O), In at 2.11 Å (5 O), In at 2.11 Å (6 O)", "initial-state_shift_in_r²SCAN_eV": -0.56, "shift_with_the_hole_eV": {"r²SCAN": -0.63, "LAK": -0.62, "HSE06": -0.61}}, {"line": "O 1s of atom 139", "neighbours_(and_how_many_O_each_metal_has)": "In at 2.11 Å (5 O), In at 2.18 Å (6 O), In at 2.18 Å (6 O), In at 2.46 Å (6 O)", "initial-state_shift_in_r²SCAN_eV": 0.02, "shift_with_the_hole_eV": {"r²SCAN": -0.17, "LAK": -0.16, "HSE06": -0.14}}, {"line": "O 1s of atom 143", "neighbours_(and_how_many_O_each_metal_has)": "Zn at 1.91 Å (4 O), In at 2.14 Å (5 O), In at 2.21 Å (6 O), Zn at 2.24 Å (5 O)", "initial-state_shift_in_r²SCAN_eV": -0.4, "shift_with_the_hole_eV": {"r²SCAN": -0.45, "LAK": -0.45, "HSE06": -0.47}}, {"line": "O 1s of atom 146", "neighbours_(and_how_many_O_each_metal_has)": "Zn at 1.95 Å (4 O), In at 2.09 Å (6 O), In at 2.16 Å (6 O), In at 2.26 Å (6 O)", "initial-state_shift_in_r²SCAN_eV": -0.06, "shift_with_the_hole_eV": {"r²SCAN": -0.06, "LAK": -0.06, "HSE06": -0.05}}, {"line": "O 1s of atom 160", "neighbours_(and_how_many_O_each_metal_has)": "Zn at 1.98 Å (4 O), Zn at 2.03 Å (4 O), In at 2.18 Å (6 O), In at 2.23 Å (6 O)", "initial-state_shift_in_r²SCAN_eV": 0.06, "shift_with_the_hole_eV": {"r²SCAN": -0.01, "LAK": -0.01, "HSE06": -0.01}}], "initial-state_shifts_of_all_its_atoms_in_r²SCAN_eV": {"In": {"atoms": 28, "standard_deviation": 0.29, "least": -0.6, "most": 0.51, "mean_by_neighbours,_where_three_or_more_have_them": {"the 9 with 5 O": 0.11, "the 17 with 6 O": -0.06}}, "Ga": {"atoms": 14, "standard_deviation": 0.17, "least": -0.37, "most": 0.21, "mean_by_neighbours,_where_three_or_more_have_them": {"the 7 with 4 O": 0.02, "the 7 with 5 O": -0.02}}, "Zn": {"atoms": 28, "standard_deviation": 0.27, "least": -0.61, "most": 0.43, "mean_by_neighbours,_where_three_or_more_have_them": {"the 22 with 4 O": 0.05, "the 6 with 5 O": -0.17}}, "O": {"atoms": 91, "standard_deviation": 0.34, "least": -0.89, "most": 0.9, "mean_by_neighbours,_where_three_or_more_have_them": {"the 4 with GaZn2": -0.28, "the 5 with In2Ga": -0.19, "the 13 with In2GaZn": 0.11, "the 12 with In2Zn2": 0.02, "the 3 with In3": -0.47, "the 4 with In3Ga": 0.15, "the 9 with In3Zn": 0.08, "the 3 with In4": 0.39, "the 3 with InGa2Zn": 0.52, "the 11 with InGaZn": -0.2, "the 7 with InGaZn2": 0.12, "the 5 with InZn3": -0.1}}}, "mean_binding_energy_of_O_1s_less_a_metal_line's,_less_the_same_in_its_crystalline_oxide_eV": {"In 3d, against In₂O₃": {"r²SCAN": 0.01, "LAK": -0.01, "HSE06": -0.05}, "Ga 2p, against β-Ga₂O₃": {"r²SCAN": -0.35, "LAK": -0.36, "HSE06": -0.36}, "Zn 2p, against ZnO": {"r²SCAN": -0.42, "LAK": -0.43, "HSE06": -0.38}}, "mean_seconds_for_one_hole_on_16_vCPUs,_with_the_last_two_starting_from_r²SCAN's_orbitals": {"the start in PBEsol": 267, "r²SCAN": 456, "LAK": 598, "HSE06": 2896}, "run_times": ["r²SCAN ground state, with core levels and field gradients, in VASP (161 atoms): 639 s on 16 vCPUs (AMD EPYC).", "single points with a core hole in r²SCAN, then LAK, then HSE06, in VASP, 14 runs (161 atoms): 2,652 to 8,327 s each on 16 vCPUs (AMD EPYC, Intel Xeon).", "LAK ground state, with core levels and field gradients, in VASP (161 atoms): 600 s on 16 vCPUs (Intel Xeon).", "HSE06 ground state, with core levels and field gradients, in VASP (161 atoms): 2,317 s on 16 vCPUs (AMD EPYC)."]}